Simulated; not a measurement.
{"formula": "RuNbO4", "space_group": "I4_1md", "property": "surface energy and work function", "of": {"face": "(1 0 0)", "termination": "O, with O at 0.08 Å and Ru2Nb2O4 at 1.44 Å beneath it as cut"}, "method": {"name": "r²SCAN on a slab", "program": "dft", "known_error": "In our r²SCAN tests on four faces of Fe and Ni, work functions were 0.25 to 1.0 eV too low, and Fe's mean surface energy matched measurement; other magnets' are untested."}, "notes": ["Those differ slightly, which adds to the error of any difference between the runs, and can by itself fail a check.", "The slab was started in the crystal's magnetic order, and no other was tried at the face.", "The surface stress is rough: in our test on one face of a metal, it went from 0.8 to 1.9 N/m with the mesh and the thickness.", "The moments are sizes, for each element's outermost atoms, however deep those lie. Each is within a sphere whose radius is about 0.4 of its atom's shortest bond, so a change in that bond at the face changes the value by that alone.", "The cut breaks 5.1 Nb–O (2.03 Å) and 5.1 Ru–O (1.95 Å) bonds per nm², for the two new faces together.", "The slab is bare and stoichiometric. A learned potential (PET-OMat) chose its cut and starting positions, from which r²SCAN relaxed it. A reconstruction may have been missed, and no other thickness was tried.", "The remaining notes are on the crystal's structure and ground state.", "Without a U, r²SCAN can turn an insulating oxide or halide with moments into a metal.", "r²SCAN can give a metal moments that are too large, or that the real one lacks, and can choose the wrong order."], "caution": "The crystal's structure or ground state is in some doubt; see the notes after the results.", "values": {"surface_energy_J_per_m2": 1.08, "work_function_eV": 5.87, "tensile_surface_stress_averaged_over_directions_N_per_m": 0.7, "outer_atoms_move_out_from_slab_middle_A": {"O": 0.12}, "moment_within_spheres_of_topmost_atoms_μB": {"Ru": 0.61}, "their_moment_within_spheres_in_the_crystal_μB": {"Ru": 0.59}}, "structure": {"cell": {"a": 6.793, "c": 5.811}, "sites": [["Ru", "4a", 0, 0, 0], ["Nb", "4a", 0, 0, 0.4724], ["O", "8b", 0, 0.2008, 0.7389], ["O", "8b", 0, 0.2126, 0.2523]], "relaxed_in": "r²SCAN", "starting_structure": "a calculated one from the Alexandria database", "slab": {"atoms": 48, "thickness_A": 13.6, "surface_cell": {"a": 5.81, "b": 6.79, "gamma": 90.0}}}, "ground_state": {"method": "r²SCAN", "program": "dft", "energy_above_hull_meV_per_atom": 18, "magnetic_order": "ferromagnetic"}, "notes_on_the_results": {"notes": ["The remaining notes are on the crystal's structure and ground state.", "The ground state leaves out spin–orbit coupling, which is strong on Ru, and can change or remove the moments, and with them the order and any gap."]}, "run_times": {"this_property": ["The learned potential PET-OMat, first guess at the structure, which DFT may not use (12 atoms): 9 s on 4 vCPUs (AMD EPYC).", "The learned potential PET-OMat, screening and relaxations of candidate slabs, 3 runs (at most 96 atoms): from 74 s (1 face) to 3.8 min (13 faces) on 16 vCPUs, summing to 7.3 min.", "r²SCAN relaxation in a fixed cell (48 atoms, 42 k-points, spin-polarised, cell with vacuum, 8 steps): 3.5 min on 16 vCPUs (AMD EPYC).", "r²SCAN single point, 2 runs (spin-polarised): 2.6 min (48 atoms, 80 k-points, cell with vacuum) and 3.1 min (24 atoms, 750 k-points) on 16 vCPUs (AMD EPYC).", "r²SCAN single point, 3 runs (12 atoms, spin-polarised): from 5.1 min (1,600 k-points) to 12 min (1,500 k-points) on 4 vCPUs (Intel Xeon), summing to 23 min.", "r²SCAN relaxation in a fixed cell, 3 runs (spin-polarised, cell with vacuum): from 1.9 min (36 atoms, 49 k-points, 8 steps) to 20 min (72 atoms, 28 k-points, 9 steps) on 16 vCPUs, summing to 25 min.", "r²SCAN single point, 3 runs (spin-polarised, cell with vacuum): from 90 s (36 atoms, 100 k-points) to 22 min (72 atoms, 50 k-points) on 16 vCPUs, summing to 26 min.", "Together these used 20 vCPU-hours.", "These runs were for 4 cuts of its faces together."]}}